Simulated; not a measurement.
{"formula": "YMgCu", "space_group": "P-62m", "property": "orbital make-up of the electronic states", "method": {"name": "r²SCAN, with Löwdin's projections of the states", "program": "our DFT code", "known_error": "In our tests on 61 crystals, our DFT code and VASP agreed within 0.05 eV on a centre and 1 point on a share nine times in ten, but another choice of orbitals often changes a share by 10 to 60% of itself, and typically moves a centre by 0.1 eV, or by 0.3 for an early metal's d and 0.7 for a metal's p."}, "notes": ["Our DFT code projects the states on free atoms' orbitals, made orthogonal by Löwdin's method, and our own script averages over energy, so counts and shares are approximate.", "A shell's centre is the mean energy of the middle 80% of its filled states, over all its element's atoms, and its marks are the means around their 10% and 90% points. Its count includes its share of the bonds, so a formally empty shell has one too.", "Energies are from the Fermi level, and states are counted down to −12 eV, or −17 for Y 4d. A shell may have gaps between its marks, so its centre is a mean and needn't be a level. Weight in a distant band can pull a mark far out, and the centre too.", "Densities of states are of both spins, and are converged to about 5%, except beside narrow peaks and in dips. Those at the Fermi level are averaged over about 0.1 eV, so beside a steep edge they take in its tail.", "The rest of the states lies in shells that aren't named, such as most elements' outer s, or in no orbital, as between the atoms. Most metals' empty p shells aren't projected on, so their neighbours' counts and shares take in part of that weight.", "The d shell of Y is wide enough to take in part of the neighbours' states, so its weight in the filled states and at the Fermi level can be too high."], "structure": {"cell": {"a": 7.44, "c": 4.005}, "sites": [["Y", "3f", 0.4139, 0, 0], ["Mg", "3g", 0.7587, 0, 0.5], ["Cu", "1a", 0, 0, 0], ["Cu", "2d", "1/3", "2/3", 0.5]], "relaxed_in": "r²SCAN", "starting_structure": "a calculated one from the Materials Project"}, "values": {"filled_shells": {"Y 4d": {"electrons_per_atom": 2.4, "centre_eV": -1.63, "lower_mark_eV": -3.8, "upper_mark_eV": -0.2}, "Cu 3d": {"electrons_per_atom": 9.7, "centre_eV": -3.17, "lower_mark_eV": -3.4, "upper_mark_eV": -2.9}}, "states_at_the_fermi_level_per_eV_per_atom": 0.77, "mean_states_per_eV_per_atom_in_ranges_from_the_fermi_level": {"−1.5 to 0 eV": 0.54, "−0.3 to 0 eV": 0.9, "0 to 0.3 eV": 0.82, "0 to 1.5 eV": 0.64}, "shares_at_the_fermi_level_percent": {"Y 4d": 57, "Cu 3d": 4, "the rest": 39}, "states_at_the_fermi_level_per_eV_per_atom_of_its_element": {"Y 4d": 1.31, "Cu 3d": 0.085}}, "ground_state": {"method": "r²SCAN", "program": "our DFT code", "energy_above_hull_meV_per_atom": 1, "magnetic_order": "none"}, "notes_on_the_results": {"notes": ["Within 1.5 eV of the Fermi level the density of states, per eV and atom and averaged over about 0.1 eV, is highest (1.08) at the upper end of that range. Within 1.5 eV of the Fermi level it is lowest (0.24) at −1.30 eV."]}, "run_times": {"this_property": ["Our DFT code, r²SCAN single point with density of states (9 atoms, 324 k-points, 1,600-point k-mesh for the density of states): 11 s on 16 vCPUs (AMD EPYC)."]}}